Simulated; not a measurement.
{"formula": "LiNbS2", "space_group": "P6_3/mmc", "property": "effective masses", "method": {"name": "r²SCAN without spin–orbit coupling or phonons, as the bare bands' conductivity masses, averaged over each edge's carriers at 300 K", "program": "The DFT code and BoltzTraP2 26.3.1", "known_error": "In our tests against HSE06 with spin–orbit coupling, r²SCAN's mean masses were 8% off for the electrons of 12 semiconductors and 13% off for the holes of nine, which were mostly too light."}, "notes": ["A carrier's mass is the harmonic mean over directions.", "The distance to the next band is the least at one k-point, among the states within 0.1 eV of the edge.", "Coordinates of k are in the reciprocal axes of the conventional cell."], "structure": {"cell": {"a": 3.371, "c": 12.891}, "sites": [["Li", "2a", 0, 0, 0], ["Nb", "2b", 0, 0, 0.25], ["S", "4f", "1/3", "2/3", 0.1281]], "relaxed_in": "r²SCAN", "starting_structure": "a measured one from the Crystallography Open Database"}, "values": {"electron_mass_mₑ": 0.62, "electron_masses_by_direction_mₑ": {"in the ab plane": 0.72, "along c": 0.5}, "electron_density_of_states_mass_mₑ": 2.0, "effective_density_of_conduction_states_at_300_K_per_cm3": 7.2e+19, "conduction_bottom_at": "near k = (0.17, 0.17, 0)", "distance_to_the_next_conduction_band_eV": 0.45, "hole_mass_mₑ": 0.58, "hole_masses_by_direction_mₑ": {"in the ab plane": 0.56, "along c": 0.64}, "hole_density_of_states_mass_mₑ": 0.58, "effective_density_of_valence_states_at_300_K_per_cm3": 1.1e+19, "valence_top_at": "Γ", "distance_to_the_next_valence_band_eV": 0.64}, "ground_state": {"method": "r²SCAN", "program": "dft", "energy_above_hull_meV_per_atom": 0, "magnetic_order": "none"}, "notes_on_the_results": {"notes": ["The remaining notes are on the crystal's structure and ground state.", "At its size, the gap in r²SCAN is typically 20 to 40% too narrow, by our tests, and can be under half the real one."]}, "run_times": {"this_property": ["r²SCAN single point with band energies, 5 runs (8 atoms, 243 k-points): from 5 s (bands at 10 k-points) to 9 s (bands at 172 k-points) on 4 vCPUs (AMD EPYC), summing to 34 s.", "r²SCAN single point with band energies, 2 runs (8 atoms, 243 k-points, bands at 320 k-points): 5 to 9 s each on 16 vCPUs (AMD EPYC).", "BoltzTraP2, band interpolation and Boltzmann transport (8 atoms, 4 bands, 386 irreducible k-points): 41 s on 4 vCPUs (Intel Xeon).", "Together these used 8.7 vCPU-minutes."]}}